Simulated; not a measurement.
{"formula": "V4CrRu", "space_group": "Cmmm", "property": "Bader charges", "method": {"name": "r²SCAN, with Bader's analysis of the density", "program": "our DFT code", "known_error": "In our tests on over 100 crystals, our DFT code's and VASP's mean charges of an element differed by 0.01 e in the median, and by about 0.3 e at most, in perchlorates, where our DFT code's match a calculation with all the electrons."}, "notes": ["A Bader charge is not an oxidation state: in a salt it's usually smaller, and in an alloy it also counts how the atoms share the space.", "Our own script averages the atoms' charges, and gives any maximum of the density on a bond between two like atoms of a non-metal or metalloid to those atoms.", "Electrons between the atoms, as in an electride, count as an atom's unless the density has a maximum there.", "The remaining notes are on the crystal's structure and ground state.", "r²SCAN puts the magnetic metals Cr, Fe and Co too low in energy beside many of their compounds, so one that has been made can seem unstable, most of all where that element is among its competing phases."], "values": {"mean_charges_e": {"V": 0.48, "Cr": -0.23, "Ru": -1.69}, "mean_basin_volumes_Å3": {"V": 11.3, "Cr": 12.9, "Ru": 19.0}}, "structure": {"cell": {"a": 4.16, "b": 8.919, "c": 4.156}, "sites": [["V", "4i", 0, 0.3346, 0], ["V", "4j", 0, 0.1629, 0.5], ["Cr", "2a", 0, 0, 0], ["Ru", "2c", 0.5, 0, 0.5]], "relaxed_in": "r²SCAN", "starting_structure": "a calculated one from the Alexandria database"}, "ground_state": {"method": "r²SCAN", "program": "our DFT code", "energy_above_hull_meV_per_atom": 18, "magnetic_order": "none"}, "run_times": {"this_property": ["Our DFT code, r²SCAN single point with Bader charges (6 atoms, 1,152 k-points): 33 s on 4 vCPUs (AMD EPYC)."]}}